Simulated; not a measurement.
{"series": "Metals through graphene with no defect, at 2% biaxial tension", "what_changes": "the metal", "about": "These values are gathered from the members' own records, and the series may have further members that aren't given here. A pair of members is compared in the methods that have both. The methods disagree on it if two put it in opposite orders, each by more than any stated margin, and it's otherwise too close to tell if one is within that margin. Signs are counted likewise. A percentage is null where the mean size is within the margin. Agreement between methods doesn't show that they're right.", "quantities": [{"quantity": "the barrier for one neutral atom to pass through, from where it lands on the upper face (0 where it falls into the opening; a low one can hide a deep trap, as it leaves out the energy to get away), in eV", "methods_and_checks": ["Plane-wave PAW DFT in our DFT code, on a neutral, free-standing sheet. r²SCAN+rVV10 (in TaS₂ and NbS₂, rev-vdW-DF2) relaxed the minima and paths, which the learned potential PET-MAD-S 1.6 proposed, and the other functionals are single points at its structures. The barriers are unchecked, as we found no measured one for a metal's passage through a known opening. Against related measurements, mostly on supported sheets or bulk crystals, r²SCAN+rVV10 missed two of our marks. Taking a top under the free atom's energy plus 0.3 eV as passable, it gave 4 of 5 reported outcomes (3 of them inferred with DFT's help), but not the only one that was blocked, Au at bilayer silica. For K on graphene it gave a binding 46% (0.46 eV) stronger, and a height just over 7% lower, than those on graphite, against marks of 25% and 7%. It met our marks on 6 bond lengths in graphene's holes (1.2% off on average; 4 are EXAFS fits of N-doped carbon powders) and on adatoms' sites and magnetism (5 of 6 right, but not Co's site). The search can miss a lower path or minimum. A second one, with other random starts and twice the effort, moved 5 of 58 random cases' barriers by over 0.1 eV: one down by 0.4 eV (53%), and four up by 8 to 14%. Another learned potential led DFT to a barrier over 0.1 eV lower in 2 of 27 (by 4 to 5%), and to such a deeper minimum in 1 of 28 (by 7% of its binding). Cells about twice as large moved 10 barriers by 0.05 eV on average (1.5% of their mean, but 45% of the smallest), and their binding energies by up to 7%, though the cases that depend most on the k-mesh weren't among them. In 4 cases VASP, on the same structures, differed by up to 0.02 eV in the barrier (at most 8%) and up to 0.13 eV in the binding energy (29% of that one)."], "members": [{"member": "Li", "r²SCAN+rVV10": 6.67, "HSE06+rVV10": 6.64, "rev-vdW-DF2": 6.62, "RPBE": 6.76}, {"member": "Na", "note": "The finer k-mesh moved r²SCAN+rVV10's binding energy from 0.93 to 1.13 eV, so it probably depends on the cell's size too.", "r²SCAN+rVV10": 13.2, "HSE06+rVV10": 13.66, "rev-vdW-DF2": 12.81, "RPBE": 12.72}, {"member": "Al", "note": "The finer k-mesh moved r²SCAN+rVV10's binding energy from 1.05 to 1.24 eV, so it probably depends on the cell's size too.", "r²SCAN+rVV10": 8.27, "HSE06+rVV10": 8.73, "rev-vdW-DF2": 8.42, "RPBE": 8.32}, {"member": "Ti", "note": "In r²SCAN+rVV10 the cell's moment is 3 μB at the upper landing and 0 at the top, so the barrier assumes that the spin changes freely on the way.", "r²SCAN+rVV10": 6.45, "HSE06+rVV10": 6.91, "rev-vdW-DF2": 6.14, "RPBE": 6.11}, {"member": "Cr", "note": "In r²SCAN+rVV10 the cell's moment is 6 μB at the upper landing and 2 at the top, so the barrier assumes that the spin changes freely on the way.", "r²SCAN+rVV10": 7.64, "HSE06+rVV10": 8.33, "rev-vdW-DF2": 7.0, "RPBE": 7.15}, {"member": "Mn", "note": "In r²SCAN+rVV10 the cell's moment is 5 μB at the upper landing and 3 at the top, so the barrier assumes that the spin changes freely on the way. The finer k-mesh moved r²SCAN+rVV10's binding energy from 0.46 to 0.58 eV, so it probably depends on the cell's size too.", "r²SCAN+rVV10": 7.65, "HSE06+rVV10": 8.31, "rev-vdW-DF2": 6.89, "RPBE": 7.23}, {"member": "Co", "note": "In r²SCAN+rVV10 the cell's moment is 3 μB at the upper landing and 1 at the top, so the barrier assumes that the spin changes freely on the way.", "r²SCAN+rVV10": 6.63, "HSE06+rVV10": 7.26, "rev-vdW-DF2": 6.38, "RPBE": 6.75}, {"member": "Ni", "r²SCAN+rVV10": 6.86, "HSE06+rVV10": 7.23, "rev-vdW-DF2": 7.03, "RPBE": 7.31}, {"member": "Cu", "r²SCAN+rVV10": 8.22, "HSE06+rVV10": 8.96, "rev-vdW-DF2": 8.18, "RPBE": 8.27}, {"member": "Mo", "note": "In r²SCAN+rVV10 the cell's moment is 6 μB at the upper landing and 0 at the top, so the barrier assumes that the spin changes freely on the way.", "r²SCAN+rVV10": 6.43, "HSE06+rVV10": 6.69, "rev-vdW-DF2": 5.57, "RPBE": 6.13}, {"member": "Ru", "note": "In r²SCAN+rVV10 the cell's moment is 2 μB at the upper landing and 0 at the top, so the barrier assumes that the spin changes freely on the way. The program couldn't confirm that the top is a first-order saddle.", "r²SCAN+rVV10": 7.46, "HSE06+rVV10": 8.24, "rev-vdW-DF2": 7.0, "RPBE": 7.15}, {"member": "Rh", "r²SCAN+rVV10": 7.99, "HSE06+rVV10": 8.67, "rev-vdW-DF2": 8.05, "RPBE": 8.26}, {"member": "Pd", "r²SCAN+rVV10": 10.29, "HSE06+rVV10": 11.01, "rev-vdW-DF2": 9.99, "RPBE": 10.14}, {"member": "Ag", "r²SCAN+rVV10": 10.95, "HSE06+rVV10": 11.59, "rev-vdW-DF2": 10.7, "RPBE": 10.99}, {"member": "In", "note": "The finer k-mesh moved r²SCAN+rVV10's binding energy from 0.94 to 1.13 eV, so it probably depends on the cell's size too.", "r²SCAN+rVV10": 11.42, "HSE06+rVV10": 11.75, "rev-vdW-DF2": 11.36, "RPBE": 11.28}, {"member": "W", "note": "In r²SCAN+rVV10 the cell's moment is 6 μB at the upper landing and 0 at the top, so the barrier assumes that the spin changes freely on the way.", "r²SCAN+rVV10": 4.99, "HSE06+rVV10": 5.23, "rev-vdW-DF2": 4.48, "RPBE": 4.96}, {"member": "Ir", "r²SCAN+rVV10": 6.82, "HSE06+rVV10": 7.44, "rev-vdW-DF2": 6.62, "RPBE": 6.69}, {"member": "Pt", "note": "In r²SCAN+rVV10 the cell's moment is 0 μB at the upper landing and 2 at the top, so the barrier assumes that the spin changes freely on the way.", "r²SCAN+rVV10": 8.76, "HSE06+rVV10": 9.35, "rev-vdW-DF2": 8.68, "RPBE": 8.73}, {"member": "Au", "r²SCAN+rVV10": 10.31, "HSE06+rVV10": 10.74, "rev-vdW-DF2": 10.07, "RPBE": 10.22}], "agreement": {"margin": 0.1, "all methods": {"on_each_member's_sign": {"agree": 19, "disagree": 0}, "on_each_pair's_order": {"agree": 153, "disagree": 8, "too_close_to_tell": 10}}, "HSE06+rVV10 against r²SCAN+rVV10": {"on_each_member's_sign": {"agree": 19, "disagree": 0}, "on_each_pair's_order": {"agree": 159, "disagree": 1, "too_close_to_tell": 11}, "mean_difference": 0.512, "mean_absolute_difference_as_percent_of_the_mean_size": 6.2, "mean_absolute_difference_in_changes_between_members_as_percent_of_their_mean_size": 10.1}, "rev-vdW-DF2 against r²SCAN+rVV10": {"on_each_member's_sign": {"agree": 19, "disagree": 0}, "on_each_pair's_order": {"agree": 159, "disagree": 2, "too_close_to_tell": 10}, "mean_difference": -0.264, "mean_absolute_difference_as_percent_of_the_mean_size": 3.7, "mean_absolute_difference_in_changes_between_members_as_percent_of_their_mean_size": 14.3}, "RPBE against r²SCAN+rVV10": {"on_each_member's_sign": {"agree": 19, "disagree": 0}, "on_each_pair's_order": {"agree": 156, "disagree": 2, "too_close_to_tell": 13}, "mean_difference": -0.0968, "mean_absolute_difference_as_percent_of_the_mean_size": 2.5, "mean_absolute_difference_in_changes_between_members_as_percent_of_their_mean_size": 12.5}}}, {"quantity": "the atom's binding energy in the deepest minimum that was found at the opening with the sheet's atoms in their places, from the free atom (positive where it binds), in eV", "methods_and_checks": ["Plane-wave PAW DFT in our DFT code, on a neutral, free-standing sheet. r²SCAN+rVV10 (in TaS₂ and NbS₂, rev-vdW-DF2) relaxed the minima and paths, which the learned potential PET-MAD-S 1.6 proposed, and the other functionals are single points at its structures. The barriers are unchecked, as we found no measured one for a metal's passage through a known opening. Against related measurements, mostly on supported sheets or bulk crystals, r²SCAN+rVV10 missed two of our marks. Taking a top under the free atom's energy plus 0.3 eV as passable, it gave 4 of 5 reported outcomes (3 of them inferred with DFT's help), but not the only one that was blocked, Au at bilayer silica. For K on graphene it gave a binding 46% (0.46 eV) stronger, and a height just over 7% lower, than those on graphite, against marks of 25% and 7%. It met our marks on 6 bond lengths in graphene's holes (1.2% off on average; 4 are EXAFS fits of N-doped carbon powders) and on adatoms' sites and magnetism (5 of 6 right, but not Co's site). The search can miss a lower path or minimum. A second one, with other random starts and twice the effort, moved 5 of 58 random cases' barriers by over 0.1 eV: one down by 0.4 eV (53%), and four up by 8 to 14%. Another learned potential led DFT to a barrier over 0.1 eV lower in 2 of 27 (by 4 to 5%), and to such a deeper minimum in 1 of 28 (by 7% of its binding). Cells about twice as large moved 10 barriers by 0.05 eV on average (1.5% of their mean, but 45% of the smallest), and their binding energies by up to 7%, though the cases that depend most on the k-mesh weren't among them. In 4 cases VASP, on the same structures, differed by up to 0.02 eV in the barrier (at most 8%) and up to 0.13 eV in the binding energy (29% of that one)."], "members": [{"member": "Li", "r²SCAN+rVV10": 1.58, "HSE06+rVV10": 1.52, "rev-vdW-DF2": 1.5, "RPBE": 1.22}, {"member": "Na", "note": "The finer k-mesh moved r²SCAN+rVV10's binding energy from 0.93 to 1.13 eV, so it probably depends on the cell's size too.", "r²SCAN+rVV10": 1.13, "HSE06+rVV10": 1.0, "rev-vdW-DF2": 0.91, "RPBE": 0.64}, {"member": "Al", "note": "The finer k-mesh moved r²SCAN+rVV10's binding energy from 1.05 to 1.24 eV, so it probably depends on the cell's size too.", "r²SCAN+rVV10": 1.24, "HSE06+rVV10": 1.3, "rev-vdW-DF2": 1.3, "RPBE": 0.82}, {"member": "Ti", "r²SCAN+rVV10": 1.71, "HSE06+rVV10": 1.58, "rev-vdW-DF2": 1.98, "RPBE": 1.35}, {"member": "Cr", "r²SCAN+rVV10": 0.5, "HSE06+rVV10": 0.33, "rev-vdW-DF2": 0.5, "RPBE": 0.04}, {"member": "Mn", "note": "The finer k-mesh moved r²SCAN+rVV10's binding energy from 0.46 to 0.58 eV, so it probably depends on the cell's size too.", "r²SCAN+rVV10": 0.58, "HSE06+rVV10": 0.21, "rev-vdW-DF2": 0.33, "RPBE": -0.09}, {"member": "Co", "r²SCAN+rVV10": 0.98, "HSE06+rVV10": 0.43, "rev-vdW-DF2": 1.12, "RPBE": 0.44}, {"member": "Ni", "r²SCAN+rVV10": 1.43, "HSE06+rVV10": 0.79, "rev-vdW-DF2": 1.72, "RPBE": 0.98}, {"member": "Cu", "r²SCAN+rVV10": 0.69, "HSE06+rVV10": 0.31, "rev-vdW-DF2": 0.44, "RPBE": -0.04}, {"member": "Mo", "r²SCAN+rVV10": 0.37, "HSE06+rVV10": 0.33, "rev-vdW-DF2": 0.44, "RPBE": -0.11}, {"member": "Ru", "note": "The program couldn't confirm that the top is a first-order saddle.", "r²SCAN+rVV10": 1.7, "HSE06+rVV10": 1.62, "rev-vdW-DF2": 2.07, "RPBE": 1.17}, {"member": "Rh", "r²SCAN+rVV10": 1.6, "HSE06+rVV10": 1.47, "rev-vdW-DF2": 1.97, "RPBE": 1.11}, {"member": "Pd", "r²SCAN+rVV10": 1.65, "HSE06+rVV10": 1.31, "rev-vdW-DF2": 1.42, "RPBE": 0.76}, {"member": "Ag", "r²SCAN+rVV10": 0.28, "HSE06+rVV10": 0.18, "rev-vdW-DF2": 0.17, "RPBE": -0.25}, {"member": "In", "note": "The finer k-mesh moved r²SCAN+rVV10's binding energy from 0.94 to 1.13 eV, so it probably depends on the cell's size too.", "r²SCAN+rVV10": 1.13, "HSE06+rVV10": 1.13, "rev-vdW-DF2": 1.12, "RPBE": 0.55}, {"member": "W", "r²SCAN+rVV10": 0.71, "HSE06+rVV10": 0.67, "rev-vdW-DF2": 0.81, "RPBE": 0.17}, {"member": "Ir", "r²SCAN+rVV10": 1.36, "HSE06+rVV10": 1.35, "rev-vdW-DF2": 1.65, "RPBE": 0.77}, {"member": "Pt", "r²SCAN+rVV10": 1.89, "HSE06+rVV10": 1.75, "rev-vdW-DF2": 1.97, "RPBE": 1.18}, {"member": "Au", "r²SCAN+rVV10": 0.54, "HSE06+rVV10": 0.34, "rev-vdW-DF2": 0.4, "RPBE": -0.19}], "agreement": {"margin": 0.1, "all methods": {"on_each_member's_sign": {"agree": 13, "disagree": 3, "too_close_to_tell": 3}, "on_each_pair's_order": {"agree": 125, "disagree": 13, "too_close_to_tell": 33}}, "HSE06+rVV10 against r²SCAN+rVV10": {"on_each_member's_sign": {"agree": 19, "disagree": 0}, "on_each_pair's_order": {"agree": 137, "too_close_to_tell": 29}, "mean_difference": -0.182, "mean_absolute_difference_as_percent_of_the_mean_size": 16.9, "mean_absolute_difference_in_changes_between_members_as_percent_of_their_mean_size": 34.0}, "rev-vdW-DF2 against r²SCAN+rVV10": {"on_each_member's_sign": {"agree": 19, "disagree": 0}, "on_each_pair's_order": {"agree": 140, "disagree": 6, "too_close_to_tell": 25}, "mean_difference": 0.0395, "mean_absolute_difference_as_percent_of_the_mean_size": 15.8, "mean_absolute_difference_in_changes_between_members_as_percent_of_their_mean_size": 40.6}, "RPBE against r²SCAN+rVV10": {"on_each_member's_sign": {"agree": 13, "disagree": 3, "too_close_to_tell": 3}, "on_each_pair's_order": {"agree": 142, "disagree": 2, "too_close_to_tell": 27}, "mean_difference": -0.555, "mean_absolute_difference_as_percent_of_the_mean_size": 50.1, "mean_absolute_difference_in_changes_between_members_as_percent_of_their_mean_size": 25.7}}}]}